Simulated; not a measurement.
{"formula": "Ba3Ag4Sn2", "space_group": "C2/m", "property": "Mössbauer parameters", "of": {"nucleus": "119Sn"}, "method": {"name": "r²SCAN", "program": "dft", "known_error": "In our tests its isomer shifts missed 27 measured ones by 0.12 mm/s on average, and its splittings were typically a quarter off, and too large for tin(II)."}, "notes": ["The parameters are for atoms at rest. Velocities are for the γ ray of 23.87 keV. The splitting has the sign of eQVzz, for the excited level's tabulated quadrupole moment Q of −132 mb (Stone, IAEA, INDC(NDS)-0833, 2021).", "The isomer shift is against CaSnO₃ or SnO₂, from the density at the nucleus by a straight line that is fitted to the measured shifts of 27 sites. How well it ranks similar crystals hasn't been tested.", "Spin–orbit coupling is left out, which can move the gradients at and beside Sn. In our tests it moved some heavy elements' by next to nothing, and Bi's in Bi₂Se₃ by over half."], "structure": {"cell": {"a": 12.588, "b": 4.886, "c": 9.57, "beta": 100.43}, "sites": [["Ba", "2a", 0, 0, 0], ["Ba", "4i", 0.3259, 0, 0.3315], ["Ag", "4i", 0.0532, 0, 0.3847], ["Ag", "4i", 0.2805, 0, 0.9429], ["Sn", "4i", 0.398, 0, 0.7177]], "relaxed_in": "r²SCAN", "starting_structure": "a calculated one from the Alexandria database"}, "values": {"sites": {"Sn": {"isomer_shift_mm_per_s": 1.96, "quadrupole_splitting_mm_per_s": 1.22, "Vzz_1e21_V_per_m2": -14.0, "asymmetry": 0.54, "Vzz_axis": "at 89° to its shortest bond (to Ag)"}}}, "ground_state": {"method": "r²SCAN", "program": "dft", "energy_above_hull_meV_per_atom": 55, "magnetic_order": "none"}, "notes_on_the_results": {"notes": ["By Löwdin's projections, Sn's valence shell holds 1.48 s and 3.30 p electrons, of which the p orbital along the axis of Vzz holds 1.24 electrons, and the two across it 1.03 each on average. These counts move charge from anions to cations, so they compare only between sites with like neighbours, and to about 0.03 electron. In our tests such counts followed large changes of a gradient, but not always those of about 10%. In a few test crystals an s electron was worth about +3.6 mm/s of shift, and a p electron −0.4."]}, "run_times": {"this_property": ["r²SCAN single point with electric field gradients, 2 runs (9 atoms): 25 s (750 k-points) and 44 s (1,512 k-points) on 16 vCPUs (AMD EPYC).", "r²SCAN single point (9 atoms, 300 k-points): 19 s on 16 vCPUs (AMD EPYC).", "Together these used 23 vCPU-minutes."]}}